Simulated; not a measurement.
{"formula": "RbK2Au3Sb2", "space_group": "R-3m", "property": "Mössbauer parameters", "of": {"nucleus": "121Sb"}, "method": {"name": "r²SCAN+rVV10", "program": "dft", "known_error": "In our tests its isomer shifts missed 16 measured ones by 0.5 mm/s on average, and its quadrupole couplings missed 83 measured ones of various elements, three of them Sb's, by 10% in the median."}, "notes": ["The parameters are for atoms at rest. Velocities are for the γ ray of 37.13 keV. The coupling is eQVzz, for the ground level's tabulated quadrupole moment Q of −543 mb (Stone, IAEA, INDC(NDS)-0833, 2021).", "The isomer shift is against InSb, from the density at the nucleus by a straight line that is fitted to the measured shifts of 16 sites. In our tests that line put InSb itself at +0.47 mm/s, and not at zero. How well it ranks similar crystals hasn't been tested.", "Spin–orbit coupling is left out, which can move the gradients at and beside Au and Sb. In our tests it moved some heavy elements' by next to nothing, and Bi's in Bi₂Se₃ by over half.", "The remaining notes are on the crystal's structure and ground state.", "Without spin–orbit coupling, a narrow gap in r²SCAN+rVV10 of a compound of Sb, Te, Hg or Tl can be too wide as well as too narrow.", "With spin–orbit coupling a gap in r²SCAN+rVV10 is usually too narrow, so it needn't be nearer the real one than the gap without."], "structure": {"cell": {"a": 6.213, "c": 21.608}, "sites": [["Rb", "3a", 0, 0, 0], ["K", "6c", 0, 0, 0.4205], ["Au", "9d", 0.5, 0, 0.5], ["Sb", "6c", 0, 0, 0.2586]], "relaxed_in": "r²SCAN+rVV10", "starting_structure": "a calculated one from the Open Quantum Materials Database"}, "values": {"sites": {"Sb": {"isomer_shift_mm_per_s": 0.78, "quadrupole_coupling_mm_per_s": -1.4, "Vzz_1e21_V_per_m2": 3.19, "asymmetry": 0, "Vzz_axis": "along c"}}}, "ground_state": {"method": "r²SCAN+rVV10", "program": "dft", "energy_above_hull_meV_per_atom": 0, "magnetic_order": "none"}, "notes_on_the_results": {"notes": ["By Löwdin's projections, Sb's valence shell holds 1.73 s and 4.21 p electrons, of which the p orbital along the axis of Vzz holds 1.35 electrons, and the two across it 1.43 each on average. These counts move charge from anions to cations, so they compare only between sites with like neighbours, and to about 0.03 electron. In our tests an imbalance of under 0.2 electron followed the gradient poorly. In a few test crystals an s electron was worth about −19 mm/s of shift, and a p electron +1."]}, "run_times": {"this_property": ["r²SCAN+rVV10 single point with electric field gradients (8 atoms, 196 k-points): 20 s on 4 vCPUs (Intel Xeon).", "r²SCAN+rVV10 single point (8 atoms, 196 k-points): 19 s on 4 vCPUs (Intel Xeon).", "Together these used 2.6 vCPU-minutes."]}}